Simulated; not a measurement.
{"formula": "V3WFe2", "space_group": "P4/mmm", "property": "relaxed structure and formation energy", "method": {"name": "r²SCAN", "program": "dft", "known_error": "On magnetic metals in our tests, it missed measured formation enthalpies by 0.08 eV per atom and volumes by 2% on average. Its competing phases and elements may have used any of our builds. Put on one zero, their energies agreed within 0.13 meV per atom in nine of ten, but about one magnetic run in fifty ended in another state."}, "notes": ["A learned potential took the relaxation's first steps, and DFT finished it. No distortion of lower symmetry was looked for, except any that an order of spins or orbitals brings, so the crystal may be unstable against one.", "The values with spin–orbit coupling rest on a further run, with no atom moved and the spins started along c. All the others leave it out.", "The hull is built from a list of measured and predicted phases of these elements, in the same method. Most of those were relaxed by a learned potential and then loosely by DFT, which in a few left the potential's cell as it was.", "In our tests the cohesive energies of 22 transition metals missed by 0.4 eV per atom on average, and a compound carries its elements' errors in proportion.", "The states at the Fermi level are averaged over about 0.1 eV.", "A label such as V1 counts that element's sites, in the structure's order.", "The formation energy is relative to bcc V, bcc W and ferromagnetic bcc Fe.", "Our list of phases has no other structure of this formula, so none was compared.", "r²SCAN puts the magnetic metals Cr, Fe and Co too low in energy beside many of their compounds, so one that has been made can seem unstable, most of all where that element is among its competing phases. In our tests, the formation energies of CoSb, Co₂P, Zr₂Co, HfCo₂, FeGe, FeSi and Cr₃Si lay about 0.1 to 0.2 eV per atom above measured ones, but those of Pt's alloys with Cr or Fe (CrPt₃, FePt, FePt₃ and Fe₃Pt) lay about as far below.", "r²SCAN can give a metal moments that are too large, or that the real one lacks, and can choose the wrong order."], "structure": {"cell": {"a": 3.005, "c": 8.868}, "sites": [["V", "1a", 0, 0, 0], ["V", "2g", 0, 0, 0.3278], ["W", "1d", 0.5, 0.5, 0.5], ["Fe", "2h", 0.5, 0.5, 0.163]], "relaxed_in": "r²SCAN", "before_relaxation": {"source": "a calculated one from the Alexandria database", "space_group": "P4/mmm", "cell": {"a": 2.984, "c": 8.747}, "sites": [["V", "1a", 0, 0, 0], ["V", "2g", 0, 0, 0.3234], ["W", "1d", 0.5, 0.5, 0.5], ["Fe", "2h", 0.5, 0.5, 0.1585]]}}, "values": {"formation_energy_eV_per_atom": -0.041, "energy_above_hull_meV_per_atom": 62, "cohesive_energy_eV_per_atom": 5.26, "band_gap_eV": 0.0, "states_at_fermi_level_per_eV_per_atom": 0.71, "unenhanced_sommerfeld_coefficient_mJ_per_K2_per_mol_of_atoms": 1.68, "density_g_per_cm3": 9.3, "volume_Å3_per_atom": 13.34, "magnetic_order": "ferrimagnetic", "kind_of_order_is_decided_in_this_method": true, "net_moment_μB_per_formula_unit": 1.58, "formation_energy_with_spin_orbit_eV_per_atom": -0.038, "band_gap_with_spin_orbit_eV": 0.0, "states_at_fermi_level_with_spin_orbit_per_eV_per_atom": 0.71, "dimensions_of_bonding": 3, "is_polar": false, "nearest_neighbours_Å": {"V–Fe": 2.57, "V–W": 2.62}, "neighbours": {"V1": "8 Fe at 2.57 Å and 6 V (2 at 2.91 and 4 at 3.00 Å)", "V2": "4 Fe at 2.58 Å, 4 W at 2.62 Å and 6 V (1 at 2.91, 4 at 3.00 and 1 at 3.05 Å)", "W": "8 V at 2.62 Å, 2 Fe at 2.99 Å and 4 W at 3.00 Å", "Fe": "8 V (4 at 2.57 and 4 at 2.58 Å), 5 Fe (1 at 2.89 and 4 at 3.00 Å) and 1 W at 2.99 Å"}, "lowest_mixture_of_other_formulas": [{"formula": "V3Fe", "space_group": "P4/mmm", "share_of_atoms": 0.4, "formation_energy_eV_per_atom": -0.085, "structure_is_by_analogy": true}, {"formula": "VFe2", "space_group": "I4/mmm", "share_of_atoms": 0.35, "formation_energy_eV_per_atom": -0.127, "structure_is_by_analogy": true}, {"formula": "VW2", "space_group": "I4/mmm", "share_of_atoms": 0.25, "formation_energy_eV_per_atom": -0.096, "structure_is_from": "OQMD"}], "energy_above_that_mixture_meV_per_atom": 62}, "run_times": {"relaxation_and_ground_state": ["The learned potential PET-OMat, first guess at the structure, which DFT may not use (6 atoms): 9 s on 4 vCPUs (AMD EPYC).", "r²SCAN single point (6 atoms, 128 k-points, spin-polarised): 13 s on 4 vCPUs (AMD EPYC).", "r²SCAN relaxation, 3 runs (spin-polarised): from 7 s (6 atoms, 486 k-points, 7 steps) to 11 s (12 atoms, 288 k-points, 6 steps) on 16 vCPUs (AMD EPYC), summing to 27 s.", "r²SCAN single point, 22 runs: from 7 s (6 atoms, 588 k-points, light settings) to 50 s (12 atoms, 294 k-points, spin-polarised, light settings) on 4 vCPUs (Intel Xeon), summing to 8.4 min.", "r²SCAN single point, 13 runs (12 atoms, spin-polarised): from 6 s (294 k-points, light settings) to 21 s (400 k-points, light settings) on 16 vCPUs, summing to 2.9 min.", "r²SCAN single point with band energies (6 atoms, 1,024 k-points, bands at 247 k-points, spin-polarised): 12 s on 16 vCPUs (Intel Xeon).", "r²SCAN single point with density of states (6 atoms, 288 k-points, 2,304-point k-mesh for the density of states, spin-polarised): 24 s on 4 vCPUs (Intel Xeon).", "r²SCAN+SOC single point with density of states (6 atoms, 288 k-points, 2,304-point k-mesh for the density of states): 10 s on 16 vCPUs (AMD EPYC).", "Together these used 96 vCPU-minutes."]}}